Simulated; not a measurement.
{"fragment": "CHCCH", "formula": "C3H2", "face": "RuAl(100)", "about": "Part of a network of reactions for the thermal atomic layer deposition of RuAl on itself. The slab was cut from the crystal at rev-vdW-DF2's lattice (a = 2.993 Å), and is 8.8 Å thick, with its lowest 57% of atoms held and Al outermost. In rev-vdW-DF2 it had the lowest surface energy of 8 endings of 5 low-index faces that aren't polar, each in its smallest cell, at chemical potentials midway between those of the film's equilibria with its two neighbouring solids. In rev-vdW-DF2's tests of this slab with Cl, CO and an adatom, a finer k-mesh than the energies' moved an energy of adsorption by up to 0.02 eV (0.9%), a wider cell (where the site was the same) by 0.02 eV (0.9%), and more held layers by 0.02 eV (1.2%), where the percentages are of those energies' mean size.", "method": "Plane-wave PAW DFT. rev-vdW-DF2 made the structures and vibrations, from starts that learned potentials proposed, and r²SCAN+rVV10, optB88-vdW and RPBE are single points on those structures. optB88-vdW is close kin to rev-vdW-DF2, so their agreement shows little, and RPBE has no dispersion, so it binds large fragments too weakly. A star marks what is adsorbed. Each fragment is alone in its cell on a clean face, where a film that grows is crowded and rough. Energies are electronic, with no zero-point energy unless they say so. The slab is Al48Ru36, with its lowest 48 atoms held, in a cell of 1.07 nm² by 25 Å, with a dipole correction. Its k-mesh is 2×2 shifted for structures and 3×3 for energies, which are extrapolated from a Gaussian smearing of 0.2 eV. Each energy had a search for lower electronic states. rev-vdW-DF2's also tested for a magnet, and the other methods have spin only where it found one. Free molecules and solids were relaxed in rev-vdW-DF2 too, in cells and meshes of their own, and each method has one cutoff for them and the slab. Atoms count as bonded within 1.22 times the sum of their covalent radii plus 0.1 Å, and hollows of different stacking aren't told apart. Wavenumbers are with the slab held still, so by the reduced mass the stretch of a bond to one of its atoms is too low, by up to about half where that atom is much the lighter.", "search": "The learned potential PET-MAD relaxed 112 starts, which were made by docking it at random sites. It then tried 64 changes to the lowest. Another learned potential relaxed 144 more starts. DFT relaxed 5 of the proposed structures.", "known_errors": ["Against 9 binding energies of H, O and small molecules on Ru, Rh and Ir, derived from measurements, the mean absolute error was 0.33 eV (29% of the mean size) in rev-vdW-DF2, 0.49 (43%) in r²SCAN+rVV10, 0.33 (29%) in optB88-vdW and 0.29 (25%) in RPBE. In rev-vdW-DF2, all of them were too strong. RPBE's error is mostly that of NH₃ and two alkanes, which it binds too weakly or not at all. In rev-vdW-DF2, 7 differences between them of over 0.2 eV (0.61 on average) were 25% off, and 100% had the right sign. So rev-vdW-DF2 missed our pass mark (0.2 eV and 25%, with differences under 50% off and 85% right in sign). Trends between faces are barely tested. No measured case had a halogen, a precursor or a large ligand, or was on Mo or a compound.", "A random 75 early fragments were searched again, about three times as hard and from another seed. In rev-vdW-DF2 that found a state over 0.1 eV lower (3% of a mean formation energy) in 6 of them, by at most 0.8 eV. The larger ones among them had had about 50 to 65 starts on PET-MAD, where later ones have 112."], "first_starts_that_became_something_else_on_PET-MAD": {"CHCC* + H*": 3, "cyclo[CCHCH]*": 1}, "formation_energy_eV": {"reaction": "3 CH4(g) → CHCCH* + 5 H2(g)", "rev-vdW-DF2": 4.24, "r²SCAN+rVV10": 4.88, "optB88-vdW": 4.09, "RPBE": 4.9, "range": "0.81 eV, 18% of their mean size (0.79 eV without RPBE)", "signs": "agree"}, "in_rev-vdW-DF2": {"bonded": "C to 2 Al (×2)", "bonds_to_the_slab_Å": {"C1–Al(s)": [2.08, 2.52], "C4–Al(s)": [2.08, 2.54]}, "own_bonds_Å": {"C1–H2": 1.09, "C1–C3": 1.32, "C3–C4": 1.32, "C4–H5": 1.09}, "bader_charge_e": -1.64, "bader_charges_e": {"C1": -0.7, "H2": 0.05, "C3": -0.35, "C4": -0.69, "H5": 0.05}, "work_function_eV": {"clean": 3.36, "with_it": 3.67}, "largest_move_of_a_slab_atom_Å": 0.2, "wavenumbers_cm-1": "81 166 175 344 345 504 541 567 726 946 961 1149 1743 3039 3044", "poses_and_their_eV_above_it_on_the_structures_mesh": [["C to 2 Al (×2)", 0.0], ["C to 2 Al; C to 1 Al", 0.0], ["C to 2 Al (×2); C to 4 Al and 1 Ru", 0.1], ["C to 2 Al (×2); C to 4 Al and 1 Ru", 0.16]], "structure_Å": "C1 0.00 0.00 1.91; H2 0.87 -0.19 2.54; C3 -0.89 0.95 2.19; C4 -1.77 1.89 1.92; H5 -2.65 2.08 2.56; Al(s) -0.43 -1.07 0.18; Al(s) 1.11 1.27 0.05; Al(s) -2.90 0.61 0.04; Al(s) -1.36 2.95 0.18"}, "run_times": ["a search for a fragment's poses with the learned potential PET-MAD (89 atoms): 418 s on 16 vCPUs (AMD EPYC).", "relaxations with a learned potential, and not DFT (89 atoms): 13 s on one shared H100.", "rev-vdW-DF2 relaxation of a slab, 6 runs (84 to 89 atoms): 28 to 224 s each on 16 vCPUs (AMD EPYC, Intel Xeon).", "rev-vdW-DF2 single point on a slab, with a search for lower electronic states, 3 runs (84 to 89 atoms): 19 to 352 s each on 16 vCPUs (AMD EPYC).", "r²SCAN+rVV10 single point on a slab, with a search for lower electronic states, 2 runs (84 to 89 atoms): 89 to 145 s each on 16 vCPUs (AMD EPYC).", "optB88-vdW single point on a slab, with a search for lower electronic states, 2 runs (84 to 89 atoms): 42 to 56 s each on 16 vCPUs (AMD EPYC).", "RPBE single point on a slab, with a search for lower electronic states, 2 runs (84 to 89 atoms): 21 to 57 s each on 16 vCPUs (AMD EPYC).", "rev-vdW-DF2 force constants of an adsorbate by finite differences in the DFT code (89 atoms): 505 s on 16 vCPUs (AMD EPYC)."]}